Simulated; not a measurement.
{"formula": "RbK(NH2)2", "space_group": "Pm", "property": "refractive index and optical absorption", "method": {"name": "r²SCAN+rVV10 by independent particles, moved to HSE06's gap, without excitons, local fields, phonons or spin–orbit coupling", "program": "dft", "known_error": "In our tests on 54 crystals with direct gaps over 1.2 eV, it missed the refractive index measured below the gap by 3% on average, while Abbe numbers were about a quarter too high, and absorption near the edge was often only half the measured."}, "notes": ["Local fields would lower the index and the absorption most for light polarised perpendicular to its layers. In our tests on four layered semiconductors, that index less the one within the layers was 0.2 to 0.6 too high, so a large birefringence may be half the real one, and a small one many times too small or of the wrong sign.", "The onsets share the error of HSE06's gap. In our tests on 150 semiconductors to which it gave 1 to 4 eV, HSE06 missed the measured gap by 0.3 eV on average, and was up to about 1 eV too narrow in ionic ones.", "The remaining notes are on the crystal's structure and ground state.", "The gap in r²SCAN+rVV10 is typically 20 to 30% too narrow, by our tests."], "values": {"refractive_index_at_long_wavelengths": 1.61, "electronic_permittivity": 2.59, "refractive_index_at_589_nm": 1.64, "refractive_index_at_589_nm_by_polarisation": {"along b": 1.59, "perpendicular to the ab plane": 1.63, "along a": 1.7}, "birefringence_at_long_wavelengths": 0.08, "birefringence_at_589_nm": 0.109, "abbe_number": 28, "onset_of_direct_absorption_at_1_per_μm_eV": 3.57, "onset_above_band_gap_eV": 0.08, "onset_of_direct_absorption_at_10_per_μm_eV": 5.72, "direct_absorption_at_589_nm_per_μm": 0, "efficiency_of_an_ideal_solar_cell_0.5_μm_thick_by_direct_absorption_percent": 0.9}, "structure": {"cell": {"a": 4.665, "b": 3.801, "c": 6.24, "beta": 96.82}, "sites": [["Rb", "1a", 0, 0, 0], ["K", "1b", 0.4323, 0.5, 0.6129], ["N", "1a", 0.9373, 0, 0.5371], ["N", "1b", 0.496, 0.5, 0.0741], ["H", "2c", 0.5328, 0.2924, 0.1785], ["H", "2c", 0.9028, 0.2075, 0.4323]], "relaxed_in": "r²SCAN+rVV10", "starting_structure": "a calculated one from the Open Quantum Materials Database"}, "ground_state": {"method": "r²SCAN+rVV10", "program": "dft", "energy_above_hull_meV_per_atom": 6, "magnetic_order": "none"}, "notes_on_the_results": {"notes": ["Every transition is moved up by 0.93 eV, which makes the least direct gap 3.52 eV, as in HSE06. The band gap in HSE06 is 3.49 eV, and without phonons nothing is absorbed between the two.", "The transition across r²SCAN+rVV10's least direct gap, at Γ, is allowed: its Kane energy 2|p|²/m is 1.15 eV, as a mean over polarisations.", "Some polarisation reaches 1 per μm at 3.53 eV, and at 4.82 eV all of them do, a spread of 1.29 eV. The first polarisation lies at 3° from a and the last nearly perpendicular to the ab plane, 90° apart.", "Up to 11 eV, the mean ε₂, smoothed by 0.1 eV, has peaks of 1.7 at 7.0 eV and 1.8 at 9.5 eV."]}, "run_times": {"this_property": ["HSE06 single point with band energies (8 atoms, 80 k-points, bands at 3 k-points): 6 s on 16 vCPUs (AMD EPYC).", "r²SCAN+rVV10 single point with independent-particle optics (8 atoms, 150 k-points, 75-point k-mesh for the optics, 41 bands, k·p interpolation between the k-points): 30 s on 4 vCPUs (Intel Xeon).", "r²SCAN+rVV10 single point with independent-particle optics (8 atoms, 150 k-points, 1 k-point for the optics, 14 empty bands): 21 s on 4 vCPUs (Intel Xeon).", "Together these used 5.0 vCPU-minutes."]}}